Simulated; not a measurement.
{"formula": "ThFe2SiC", "space_group": "Cmcm", "property": "electron–phonon coupling and superconductivity", "method": {"name": "An attempt at harmonic phonons and their coupling to the electrons by linear response in r²SCAN, without spin–orbit coupling, and then at the isotropic Eliashberg equations, with an assumed μ* of 0.13, the conventional value (arXiv:cond-mat/9604124), which we take at the phonons' root mean square energy", "program": "dft", "known_error": "In our tests on 39 superconductors it gave 0.3 to 5.5 times the measured transition temperature, and typically 1.3 times, on 20 its λ was typically 1.5 times the value inferred from experiment, and a few metals that hardly superconduct, or don't, got transitions of up to 12 K."}, "notes": ["The DFT code relaxed the crystal again in r²SCAN, where its volume is 6.2% smaller, its cell's proportions change by 11% and its atoms move by up to 0.16 Å. Linear response gave its harmonic phonons and their coupling to the electrons, on a mesh that stands for a supercell 13 Å wide. The electrons' smearing of 0.4 eV, with which the phonons were calculated, can hide a weak charge-density wave. For the sums over the Fermi surface, the phonons and their coupling were interpolated onto a much denser mesh.", "Spin–orbit coupling is left out, which may matter with Th.", "The remaining notes are on the crystal's structure and ground state.", "r²SCAN can give a metal moments that are too large, or that the real one lacks, and can choose the wrong order."], "caution": "Some of these results are doubtful; see the notes after them.", "structure": {"cell": {"a": 3.766, "b": 10.986, "c": 7.194}, "sites": [["Th", "4c", 0, 0.4533, 0.25], ["Fe", "8f", 0, 0.1679, 0.0557], ["Si", "4c", 0, 0.7306, 0.25], ["C", "4a", 0, 0, 0]], "relaxed_in": "r²SCAN", "starting_structure": "a calculated one from the Materials Project"}, "values": {"electron_phonon_coupling_lambda": null, "superconducting_temperature_K": null}, "ground_state": {"method": "r²SCAN", "program": "dft", "energy_above_hull_meV_per_atom": 0, "magnetic_order": "antiferromagnetic"}, "notes_on_the_results": {"notes": ["No value is given. The ground state has moments, which a run in PBEsol didn't keep, and this calculation is of the crystal without them.", "The run for the linear response has 3.9 times as many states at the Fermi level as the ground state's, so its coupling could be that of another state. Relaxed again, its volume is 6.2% smaller, its cell's proportions change by 11% and its atoms move by up to 0.16 Å. The run's numbers follow all the same. They may be far off.", "Coupling: λ = 0.22, with 0.54 states per eV per atom at r²SCAN's Fermi level. The phonons that couple have a logarithmic mean of 26.1 meV and a root mean square of 35.4 meV, so λ⟨ω²⟩ = 276 meV². That product goes inversely as the mass of the atoms that move, so it weighs light atoms most, and compares the strength of scattering only between crystals of like masses. The highest phonon is 101.2 meV.", "Phonons under 25.4 meV give half of λ. By wavevector, the 43% of the zone that couples most strongly gives half. The three lowest of the 30 branches give 11%. By the atoms that move, Th gives 0.04, Fe gives 0.12, Si gives 0.03 and C gives 0.03.", "Transition: the isotropic Eliashberg equations give none down to 0.1 K with an assumed repulsion of μ* = 0.13, or even 0.10.", "The coupling makes the electrons 1 + λ = 1.22 times as heavy, and with that their heat capacity over the temperature is γ = 7.83 mJ/(mol K²) per formula unit. The bands alone give a plasma energy of E = 2.3 eV and a Fermi speed of v = 0.23 × 10⁶ m/s, in the mean over directions. With no isotropic transition, no gap, penetration depth or coherence length is given.", "With an eighth of the points on the mesh for the Fermi surface, λ comes out 1% higher. The full mesh's density of states is within 3% of the converged one. The phonons' own mesh wasn't refined. At q = (0, 0, 0.5), q = (0, 1, 0.5) and q = (0.5, 0.5, 0) in the reciprocal axes of the cell that is given, where a distortion would double the primitive cell, the phonons are merely interpolated, so an instability there could be missed."]}, "run_times": {"this_property": ["r²SCAN single point, 2 runs (10 atoms): 7 s (72 k-points) and 16 s (750 k-points) on 4 vCPUs (Intel Xeon 6975P-C).", "r²SCAN relaxation, 2 runs (10 atoms): 18 s (300 k-points, 2 steps) and 22 s (240 k-points, 8 steps) on 4 vCPUs (Intel Xeon).", "r²SCAN DFPT electron–phonon coupling with its ground state, Boltzmann resistivity and Eliashberg equations (10 atoms, 324 k-points, 12-point q-mesh, 6,144-point fine k- and q-mesh): 72 min on 60 vCPUs (AMD EPYC).", "Together these used 72 vCPU-hours."]}}